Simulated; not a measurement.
{"formula": "AuSeO3", "space_group": "P-1", "property": "band gap", "method": {"name": "HSE06, without phonons or spin–orbit coupling, but for the values that name the coupling", "program": "dft", "known_error": "In our tests on 150 semiconductors to which it gave 1 to 4 eV, HSE06 missed the measured gap by 0.3 eV on average, and was up to about 1 eV too narrow in ionic ones."}, "notes": ["HSE06's band edges were sought on its k-mesh, at points where the ground state's bands lie at or near their edges, and where its own levels pointed to a narrower gap. So a place that symmetry doesn't fix is usually taken from those bands, and is only rough.", "The change that spin–orbit coupling makes to the gap is from HSE06 made self-consistent with it.", "In our tests on 16 gaps under 4 eV, HSE06 with the coupling was 0.2 eV narrower than measured on average, and it can be 1 eV narrower in an ionic crystal.", "Coordinates of k are in the reciprocal axes of the conventional cell."], "caution": "The crystal's structure or ground state is in some doubt; see the notes after the results.", "structure": {"cell": {"a": 4.481, "b": 4.754, "c": 7.35, "alpha": 80.81, "beta": 79.92, "gamma": 87.64}, "sites": [["Au", "1a", 0, 0, 0], ["Au", "1b", 0, 0, 0.5], ["Se", "2i", 0.4573, 0.6063, 0.2477], ["O", "2i", 0.1781, 0.6284, 0.1081], ["O", "2i", 0.265, 0.663, 0.4571], ["O", "2i", 0.3893, 0.0554, 0.8208]], "relaxed_in": "r²SCAN+rVV10", "starting_structure": "a calculated one from the Alexandria database"}, "values": {"band_gap_eV": 2.29, "gap_type": "indirect", "valence_top_at": "near k = (0.43, 0, 0.09)", "conduction_bottom_at": "zone-boundary point k = (0, 0.5, 0.5)", "least_direct_gap_eV": 2.43, "least_direct_gap_at": "near k = (0.36, 0.03, 0.13)", "band_gap_with_spin_orbit_eV": 2.18, "least_direct_gap_with_spin_orbit_eV": 2.32}, "ground_state": {"method": "r²SCAN+rVV10", "program": "dft", "energy_above_hull_meV_per_atom": 33, "band_gap_eV": 1.39, "band_gap_with_spin_orbit_eV": 1.25, "magnetic_order": "none"}, "notes_on_the_results": {"notes": ["The remaining notes are on the crystal's structure and ground state.", "The crystal's relaxation moved far from the starting structure.", "Learned potentials relaxed some other structures of this formula and put them higher, and DFT didn't calculate them, so one may still be lower."]}, "run_times": {"this_property": ["HSE06 single point with band energies, 2 runs (10 atoms): 15 s (24 k-points, bands at 4 k-points) and 34 s (108 k-points, bands at 8 k-points) on 16 vCPUs (AMD EPYC).", "HSE06+SOC single point with band energies (10 atoms, 24 k-points, bands at 4 k-points): 80 s on 16 vCPUs (AMD EPYC).", "Together these used 34 vCPU-minutes."]}}